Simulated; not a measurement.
{"formula": "Tb2Si2O7", "space_group": "P-1", "property": "surface energy and band edges", "of": {"face": "(0 1 -1)", "termination": "O, with TbO2 at 0.35 Å beneath it as cut"}, "method": {"name": "r²SCAN on a slab, with HSE06 for the band edges that are marked so", "program": "our DFT code", "known_error": "In our tests on ten faces, ionisation energies were on average 0.4 eV off in HSE06 and 0.8 in r²SCAN, and up to 1.1 and 1.7 too low (MgO), and seven faces' affinities 0.3 and 0.4 eV off on average, and up to 0.9 and 1.2; the surface energy is untested."}, "notes": ["The band edges are the crystal's own, and leave out the face's states in the gap.", "The cut breaks 15.9 Tb–O (2.20 to 2.54 Å) bonds per nm², for the two new faces together.", "The band edges leave out the 4f levels of Tb, which may really lie in the gap and set the ionisation energy or the affinity.", "The slab is bare and stoichiometric. A learned potential (PET-OMat) chose its cut and starting positions, from which r²SCAN relaxed it, with its middle held. A reconstruction may have been missed.", "The remaining notes are on the crystal's structure and ground state.", "Tb is calculated as trivalent, with its 4f electrons held in the core, so their moment and levels are left out. Its PAW file is pslibrary's, regenerated with an added f projector that was set by agreement with VASP.", "Tb's filled 4f level can really lie above the anions' bands, and narrow the gap greatly.", "The gap in r²SCAN is usually too narrow, unless a real 4f level lies inside it."], "caution": "Some of these results are doubtful; see the notes after them.", "values": {"surface_energy_J_per_m2": 1.24, "ionisation_energy_eV": 6.76, "electron_affinity_eV": 1.37, "ionisation_energy_hse06_eV": 7.53, "electron_affinity_hse06_eV": 1.08, "gap_at_face_eV": 4.37, "filled_surface_states_above_valence_top_eV": 0.39, "empty_surface_states_below_conduction_bottom_eV": 0.63, "tensile_surface_stress_averaged_over_directions_N_per_m": 0.9, "outer_atoms_move_out_from_slab_middle_A": {"O": 0.01}}, "structure": {"cell": {"a": 6.628, "b": 6.655, "c": 12.049, "alpha": 94.2, "beta": 90.87, "gamma": 91.72}, "sites": [["Tb", "2i", 0.0513, 0.326, 0.1158], ["Tb", "2i", 0.1171, 0.0886, 0.3591], ["Tb", "2i", 0.3268, 0.8264, 0.1085], ["Tb", "2i", 0.369, 0.225, 0.632], ["Si", "2i", 0.1451, 0.6249, 0.3821], ["Si", "2i", 0.1549, 0.1503, 0.8839], ["Si", "2i", 0.3766, 0.7281, 0.5955], ["Si", "2i", 0.4886, 0.6676, 0.8254], ["O", "2i", 0.0009, 0.3347, 0.918], ["O", "2i", 0.0018, 0.9894, 0.8145], ["O", "2i", 0.0358, 0.2301, 0.5733], ["O", "2i", 0.0745, 0.4174, 0.3139], ["O", "2i", 0.2273, 0.9075, 0.6228], ["O", "2i", 0.2308, 0.0856, 0.0035], ["O", "2i", 0.2877, 0.7789, 0.314], ["O", "2i", 0.2885, 0.5747, 0.4909], ["O", "2i", 0.3015, 0.7094, 0.9064], ["O", "2i", 0.3482, 0.2114, 0.8137], ["O", "2i", 0.3565, 0.4879, 0.1261], ["O", "2i", 0.3784, 0.1385, 0.2108], ["O", "2i", 0.4001, 0.5733, 0.696], ["O", "2i", 0.4155, 0.1717, 0.4458]], "relaxed_in": "r²SCAN", "starting_structure": "a measured one from the Crystallography Open Database", "slab": {"atoms": 132, "thickness_A": 18.0, "surface_cell": {"a": 6.63, "b": 13.33, "gamma": 88.4}}}, "ground_state": {"method": "r²SCAN", "program": "our DFT code", "energy_above_hull_meV_per_atom": 0, "magnetic_order_without_4f_moments": "none"}, "notes_on_the_results": {"notes": ["The surface stress isn't converged with thickness: a thinner slab gives 0.5 N/m.", "Another cut of this face gives 1.11 J/m²."]}, "run_times": {"this_property": ["The learned potential PET-OMat, first guess at the structure, which DFT may not use (44 atoms): 22 s on 4 vCPUs (AMD EPYC).", "The learned potential PET-OMat, screening and relaxations of candidate slabs, 4 runs: from 4.2 min (at most 128 atoms, 1 face) to 14 min (at most 200 atoms, 6 faces) on 16 vCPUs (AMD EPYC), summing to 34 min.", "Our DFT code, r²SCAN relaxation in a fixed cell, 10 runs (cell with vacuum): from 29 s (44 atoms, 9 k-points, 5 steps) to 2.9 min (132 atoms, 6 k-points, 7 steps) on 16 vCPUs, summing to 14 min.", "Our DFT code, r²SCAN single point, 17 runs: from 15 s (88 atoms, 2 k-points, cell with vacuum) to 2.0 min (132 atoms, 8 k-points, cell with vacuum) on 16 vCPUs, summing to 14 min.", "Our DFT code, r²SCAN single point, 2 runs (44 atoms, 4 k-points, cell with vacuum): 29 to 32 s each on 4 vCPUs (Intel Xeon).", "Our DFT code, r²SCAN single point with band energies, 7 runs: from 10 s (44 atoms, 18 k-points, bands at 1 k-point) to 5.0 min (132 atoms, 8 k-points, bands at 17 k-points, cell with vacuum) on 16 vCPUs, summing to 15 min.", "Our DFT code, HSE06 single point with band energies (44 atoms, 12 k-points, bands at 1 k-point): 7.2 min on 16 vCPUs (Intel Xeon).", "Our DFT code, HSE06 single point, 3 runs (88 atoms, 2 k-points, cell with vacuum): 13 to 19 min each on 32 vCPUs (Intel Xeon), summing to 44 min.", "Our DFT code, HSE06 single point, 2 runs (44 atoms, 4 k-points, cell with vacuum): 5.5 to 14 min each on 16 vCPUs (Intel Xeon).", "Together these used 51 vCPU-hours.", "These runs were for 5 cuts of its faces together."]}}